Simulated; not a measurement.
{"formula": "Rb2PoSe4", "space_group": "C2/m", "property": "refractive index and optical absorption", "method": {"name": "r²SCAN+rVV10 by independent particles, moved to HSE06's gap, without excitons, local fields, phonons or spin–orbit coupling", "program": "dft", "known_error": "In our tests on 54 crystals with direct gaps over 1.2 eV, it missed the refractive index measured below the gap by 3% on average, while Abbe numbers were about a quarter too high, and absorption near the edge was often only half the measured."}, "notes": ["Local fields, which are strong in a molecule or a molecular ion, would lower the index most along its bonds, and can halve the birefringence. If p, d or f levels of Po form a band edge, spin–orbit coupling mixes them, which can brighten a weak or forbidden transition, though not one that parity forbids, and can shrink the spread between polarisations.", "The onsets share the error of HSE06's gap. In our tests on 150 semiconductors to which it gave 1 to 4 eV, HSE06 missed the measured gap by 0.3 eV on average, and was up to about 1 eV too narrow in ionic ones.", "Coordinates of k are in the reciprocal axes of the conventional cell.", "The remaining notes are on the crystal's structure and ground state.", "Nearly all the compounds of Po from which the hull is built are copies of like elements' compounds, so a missing competing phase is likelier than usual."], "caution": "Some of these results are doubtful; see the notes after them.", "structure": {"cell": {"a": 11.004, "b": 8.615, "c": 5.332, "beta": 115.89}, "sites": [["Rb", "4i", 0.3257, 0, 0.6759], ["Po", "2a", 0, 0, 0], ["Se", "8j", 0.0859, 0.2413, 0.7344]], "relaxed_in": "r²SCAN+rVV10", "starting_structure": "a guess, made by putting other elements into another crystal's structure, with its cell estimated from like compounds, by learned potentials and a fit to DFT's volumes"}, "values": {"refractive_index_at_long_wavelengths": 2.67, "electronic_permittivity": 7.15, "refractive_index_at_589_nm": 3.29, "refractive_index_at_589_nm_by_polarisation": {"nearly perpendicular to the bc plane": 3.17, "along b": 3.31, "at 5° from c": 3.42}, "birefringence_at_long_wavelengths": 0.394, "birefringence_at_589_nm": 0.25, "abbe_number": null, "onset_of_direct_absorption_at_1_per_μm_eV": 1.89, "onset_above_band_gap_eV": 0.27, "onset_of_direct_absorption_at_10_per_μm_eV": 2.23, "direct_absorption_at_589_nm_per_μm": 7.2, "efficiency_of_an_ideal_solar_cell_0.5_μm_thick_by_direct_absorption_percent": 20.6}, "ground_state": {"method": "r²SCAN+rVV10", "program": "dft", "energy_above_hull_meV_per_atom": 0, "magnetic_order": "none"}, "notes_on_the_results": {"notes": ["Every transition is moved up by 0.52 eV, which makes the least direct gap 1.88 eV, as in HSE06. The band gap in HSE06 is 1.63 eV, and without phonons nothing is absorbed between the two.", "The transition across r²SCAN+rVV10's least direct gap, at a point near k = (0.75, 0.38, −0.36), is weak: its Kane energy 2|p|²/m is 0.28 eV, as a mean over polarisations. The first transition at that point whose mean Kane energy is 1 eV or more lies 1.17 eV higher.", "Some polarisation reaches 1 per μm at 1.88 eV, and at 2.00 eV all of them do, a spread of 0.12 eV. The first polarisation lies along b and the last at 10° from c, 90° apart.", "Up to 9 eV, the mean ε₂, smoothed by 0.1 eV, has peaks of 11 at 3.2 eV, 6.1 at 5.3 eV and 5.4 at 6.5 eV.", "Light of 589 nm lies above the direct gap, so the index there is the real part of a complex one, which we haven't tested and which can change fast with the wavelength. The mean index rises by 0.1882 from 656 to 486 nm, for an Abbe number of 12.2, which doesn't count, since the crystal absorbs at or near those wavelengths.", "Sunlight (AM1.5G) offers 24.7 mA/cm² above the band gap of 1.63 eV, of which a film 500 nm thick on a mirror, with no reflection at its front, absorbs 17.0 by direct transitions. With only the radiative loss of a perfect absorber with that gap, a film's efficiency would be 20.6%.", "Spin–orbit coupling, which is left out, narrows the least direct gap by 0.06 eV, and may move the onsets by as much.", "The remaining notes are on the crystal's structure and ground state.", "Spin–orbit coupling narrows the gap in r²SCAN+rVV10 little, if at all. In our tests on such compounds of Pb, Bi or Po, that gap was typically 20 to 30% narrower than HSE06's, which may itself be too wide."]}, "run_times": {"this_property": ["HSE06 single point with band energies (7 atoms, 75 k-points, bands at 7 k-points): 42 s on 16 vCPUs (Intel Xeon).", "r²SCAN+rVV10 single point with independent-particle optics, 2 runs (7 atoms, 90 k-points): 36 s (1 k-point for the optics, 13 empty bands) and 15 min (40 empty bands, k·p interpolation between the k-points) on 4 vCPUs (Intel Xeon).", "Together these used 75 vCPU-minutes."]}}